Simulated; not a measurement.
{"formula": "Ba4Al3TiO4(PO4)4F4", "space_group": "P-1", "property": "orbital make-up of the electronic states", "method": {"name": "r²SCAN, with Löwdin's projections of the states", "program": "our DFT code", "known_error": "In our tests on 61 crystals, our DFT code and VASP agreed within 0.05 eV on a centre and 1 point on a share nine times in ten, but another choice of orbitals often changes a share by 10 to 60% of itself, and typically moves a centre by 0.1 eV, or by 0.3 for an early metal's d and 0.7 for a metal's p."}, "notes": ["Our DFT code projects the states on free atoms' orbitals, made orthogonal by Löwdin's method, and our own script averages over energy, so counts and shares are approximate.", "A shell's centre is the mean energy of the middle 80% of its filled states, over all its element's atoms, and its marks are the means around their 10% and 90% points. Its count includes its share of the bonds, so a formally empty shell has one too.", "What a shell has below the lowest energy that is counted, as in the 2s bands of N, O and F, is left out, so its count can be short.", "Energies are from the Fermi level, and states are counted down to −12 eV, or −17 for Ba 5p. A shell may have gaps between its marks, so its centre is a mean and needn't be a level. Weight in a distant band can pull a mark far out, and the centre too.", "Densities of states are of both spins, and are converged to about 5%, except beside narrow peaks and in dips. Those at the Fermi level are averaged over about 0.1 eV, so beside a steep edge they take in its tail.", "The rest of the states lies in shells that aren't named, such as most elements' outer s, or in no orbital, as between the atoms. Most metals' empty p shells aren't projected on, so their neighbours' counts and shares take in part of that weight.", "The empty d shell of Ba is projected on for the shares, and not for the counts.", "The d shell of Ba is wide enough to take in part of the neighbours' states, so its weight at the Fermi level can be too high.", "These states are calculated without spin–orbit coupling, which would split Ba 5p.", "The remaining notes are on the crystal's structure and ground state.", "r²SCAN can give a metal moments that are too large, or that the real one lacks, and can choose the wrong order."], "caution": "The crystal's structure or ground state is in some doubt; see the notes after the results.", "structure": {"cell": {"a": 5.192, "b": 6.997, "c": 12.705, "alpha": 90.15, "beta": 90.3, "gamma": 101.94}, "sites": [["Ba", "2i", 0.0442, 0.1902, 0.3007], ["Ba", "2i", 0.4549, 0.3104, 0.8026], ["Al", "1a", 0, 0, 0], ["Al", "1c", 0, 0.5, 0], ["Al", "1f", 0.5, 0, 0.5], ["Ti", "1h", 0.5, 0.5, 0.5], ["P", "2i", 0.0705, 0.701, 0.3853], ["P", "2i", 0.4315, 0.8033, 0.891], ["O", "2i", 0.0658, 0.7981, 0.2789], ["O", "2i", 0.0809, 0.2611, 0.9563], ["O", "2i", 0.1478, 0.8513, 0.4742], ["O", "2i", 0.1967, 0.4382, 0.5953], ["O", "2i", 0.2313, 0.9415, 0.8879], ["O", "2i", 0.2725, 0.563, 0.3821], ["O", "2i", 0.2911, 0.0699, 0.0883], ["O", "2i", 0.3502, 0.6512, 0.9793], ["O", "2i", 0.423, 0.2369, 0.4552], ["O", "2i", 0.4337, 0.7037, 0.7846], ["F", "2i", 0.0953, 0.4604, 0.133], ["F", "2i", 0.398, 0.0446, 0.6328]], "relaxed_in": "r²SCAN", "starting_structure": "a calculated one from the Materials Project"}, "values": {"filled_shells": {"Ba 5p": {"electrons_per_atom": 5.9, "centre_eV": -10.21, "lower_mark_eV": -10.4, "upper_mark_eV": -8.9}, "Al 3p": {"electrons_per_atom": 0.6, "centre_eV": -4.97, "lower_mark_eV": -7.8, "upper_mark_eV": -2.8}, "Ti 3d": {"electrons_per_atom": 1.9, "centre_eV": -3.5, "lower_mark_eV": -6.7, "upper_mark_eV": -1.0}, "P 3p": {"electrons_per_atom": 1.1, "centre_eV": -5.25, "lower_mark_eV": -6.5, "upper_mark_eV": -2.9}, "O 2p": {"electrons_per_atom": 5.0, "centre_eV": -2.84, "lower_mark_eV": -6.3, "upper_mark_eV": -0.8}, "F 2p": {"electrons_per_atom": 5.7, "centre_eV": -3.43, "lower_mark_eV": -5.0, "upper_mark_eV": -2.1}}, "states_at_the_fermi_level_per_eV_per_atom": 0.073, "mean_states_per_eV_per_atom_in_ranges_from_the_fermi_level": {"−1.5 to 0 eV": 0.53, "−0.3 to 0 eV": 0.12, "0 to 0.3 eV": 0.092, "0 to 1.5 eV": 0.056}, "shares_at_the_fermi_level_percent": {"O 2p": 90, "Ti 3d": 5, "F 2p": 2, "Ba 5d": 1, "Al 3p": 1, "the rest": 2}, "states_at_the_fermi_level_per_eV_per_atom_of_its_element": {"Ba 5d": 0.005, "Al 3p": 0.005, "Ti 3d": 0.12, "P 3p": 0.002, "O 2p": 0.12, "F 2p": 0.016}}, "ground_state": {"method": "r²SCAN", "program": "our DFT code", "energy_above_hull_meV_per_atom": 78, "magnetic_order": "ferrimagnetic", "kind_of_order_is_decided_in_this_method": false}, "notes_on_the_results": {"notes": ["Within 1.5 eV of the Fermi level the density of states, per eV and atom and averaged over about 0.1 eV, is highest (0.81) at −0.75 eV. Within 1.5 eV of the Fermi level it is lowest (0.000) at the upper end of that range.", "The remaining notes are on the crystal's structure and ground state.", "The magnetic order is undecided, since the lowest states are too close to rank with confidence.", "The ground state's Fermi level lies about 0.2 eV below a gap of about 0.6 eV, with 1 hole between them for every 36 atoms. The crystal's carriers and moments are those of holes in its anions' p bands. A functional without exact exchange spreads such holes too far, and so can a hybrid on the same symmetric structure. A real crystal would probably trap them, on single anions or in bonds between two, and not be a magnetic metal."]}, "run_times": {"this_property": ["Our DFT code, r²SCAN single point with density of states, 2 runs (36 atoms, 105 k-points, 780-point k-mesh for the density of states, spin-polarised): 14 to 15 min each on 16 vCPUs (AMD EPYC).", "Of these, the runs added for the analysis of the shells (methods run: r²SCAN) used 4.1 vCPU-hours.", "Of these, the runs added for the analysis of the Fermi level (methods run: r²SCAN) used 3.8 vCPU-hours.", "A calculation may also rest on runs that weren't added for it."]}}